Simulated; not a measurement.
{"formula": "Ca2CuGa2", "space_group": "C2/m", "property": "plasma frequency and Fermi velocity", "method": {"name": "r²SCAN", "program": "The DFT code and BoltzTraP2 26.3.1", "known_error": "In our tests on 28 metals, its plasma frequencies missed the measured ones by 13% in the median and were mostly too high, most of all in the magnets Fe and FeSn, at 1.7 and 2.6 times the measured."}, "notes": ["BoltzTraP2 interpolated the bands from 707 irreducible k-points. The sums over the Fermi surface are at 300 K, without spin–orbit coupling. The plasma frequency is Drude's, unscreened. All electrons are taken to have one mean free path λ, which isn't calculated. Correlations that make electrons heavier are left out."], "values": {"plasma_frequency_eV": 3.06, "rms_fermi_velocity_1e5_m_per_s": 4.02, "resistivity_times_mean_free_path_1e-16_ohm_m2": 22.9, "lowest_plasma_frequency_eV": 2.16, "highest_plasma_frequency_eV": 3.96, "resistivity_times_mean_free_path_along_best_axis_1e-16_ohm_m2": 14.4, "resistivity_times_mean_free_path_along_worst_axis_1e-16_ohm_m2": 40.9}, "structure": {"cell": {"a": 10.404, "b": 4.456, "c": 10.82, "beta": 118.61}, "sites": [["Ca", "4i", 0.012, 0, 0.3331], ["Ca", "4i", 0.1972, 0, 0.1123], ["Cu", "4i", 0.2746, 0, 0.6464], ["Ga", "4i", 0.3507, 0, 0.4388], ["Ga", "4i", 0.4983, 0, 0.1168]], "relaxed_in": "r²SCAN", "starting_structure": "a calculated one from the Alexandria database"}, "ground_state": {"method": "r²SCAN", "program": "dft", "energy_above_hull_meV_per_atom": 20, "magnetic_order": "none"}, "notes_on_the_results": {"notes": ["The plasma frequency is 3.96 eV along b, 2.78 at 4° from [101] and 2.16 at 7° from [10−1], with a root mean square of 3.06. On their own k-mesh, these sums have 0.49 states per eV and atom at the Fermi level.", "The resistivity times λ is 14.4 × 10⁻¹⁶ Ω m² along b, 26.9 at 20° from the normal to the ab plane and 40.9 at 20° from a, with a harmonic mean of 22.9."]}, "run_times": {"this_property": ["r²SCAN single point with band energies, 5 runs (10 atoms, 240 k-points): from 16 s (bands at 128 k-points) to 26 s (bands at 707 k-points) on 16 vCPUs (AMD EPYC), summing to 1.9 min.", "BoltzTraP2, band interpolation and Boltzmann transport, 3 runs (10 atoms, 7 bands): from 3 s (128 irreducible k-points) to 5 s (707 irreducible k-points) on 4 vCPUs (AMD EPYC), summing to 11 s.", "Together these used 30 vCPU-minutes."]}}